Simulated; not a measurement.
{"formula": "ScHf3Al8", "space_group": "P3m1", "property": "electric field gradients and quadrupole couplings", "method": {"name": "r²SCAN", "program": "dft", "known_error": "In our tests on 74 crystals, 83 quadrupole couplings of various elements lay typically 10% from the measured ones, and within 25% four times in five, though small ones can be far off."}, "notes": ["The gradients are for atoms at rest. Vzz is the tensor's principal value of largest size. A coupling is the size of eQVzz/h, for the isotope's tabulated quadrupole moment Q (Stone, IAEA, INDC(NDS)-0833, 2021). A site's number counts its element's sites in the structure's order.", "Spin–orbit coupling is left out, which can move the gradients at and beside Hf. In our tests it moved some heavy elements' by next to nothing, and Bi's in Bi₂Se₃ by over half."], "caution": "Some of these results are doubtful; see the notes after them.", "structure": {"cell": {"a": 5.249, "c": 8.685}, "sites": [["Sc", "1a", 0, 0, 0], ["Hf", "1a", 0, 0, 0.3699], ["Hf", "1b", "1/3", "2/3", 0.4996], ["Hf", "1b", "1/3", "2/3", 0.8661], ["Al", "1c", "2/3", "1/3", 0.4343], ["Al", "1c", "2/3", "1/3", 0.9339], ["Al", "3d", 0.4958, 0.5042, 0.1862], ["Al", "3d", 0.8372, 0.1628, 0.6825]], "relaxed_in": "r²SCAN", "starting_structure": "a calculated one from the Alexandria database"}, "values": {"sites": {"Sc": {"Vzz_1e21_V_per_m2": -0.91, "asymmetry": 0.0, "isotope": "45Sc", "quadrupole_coupling_size_MHz": 4.87, "highest_NQR_line_MHz": 1.04}, "Hf1": {"Vzz_1e21_V_per_m2": -0.15, "asymmetry": 0.0, "isotope": "177Hf", "quadrupole_coupling_size_MHz": 12.0, "highest_NQR_line_MHz": 2.56}, "Hf2": {"Vzz_1e21_V_per_m2": -3.99, "asymmetry": 0.0, "isotope": "177Hf", "quadrupole_coupling_size_MHz": 325, "highest_NQR_line_MHz": 69.7}, "Hf3": {"Vzz_1e21_V_per_m2": -7.68, "asymmetry": 0.0, "isotope": "177Hf", "quadrupole_coupling_size_MHz": 626, "highest_NQR_line_MHz": 134}, "Al1": {"Vzz_1e21_V_per_m2": 1.34, "asymmetry": 0.0, "Vzz_axis": "along c", "isotope": "27Al", "quadrupole_coupling_size_MHz": 4.73, "highest_NQR_line_MHz": 1.42}, "Al2": {"Vzz_1e21_V_per_m2": 1.55, "asymmetry": 0.0, "Vzz_axis": "along c", "isotope": "27Al", "quadrupole_coupling_size_MHz": 5.51, "highest_NQR_line_MHz": 1.65}, "Al3": {"Vzz_1e21_V_per_m2": -0.47, "asymmetry": 0.74, "Vzz_axis": "at right angles to c", "isotope": "27Al", "quadrupole_coupling_size_MHz": 1.66, "highest_NQR_line_MHz": 0.457}, "Al4": {"Vzz_1e21_V_per_m2": -0.46, "asymmetry": 0.88, "Vzz_axis": "at right angles to c", "isotope": "27Al", "quadrupole_coupling_size_MHz": 1.63, "highest_NQR_line_MHz": 0.439}}}, "ground_state": {"method": "r²SCAN", "program": "dft", "energy_above_hull_meV_per_atom": 9, "magnetic_order": "none"}, "notes_on_the_results": {"notes": ["By Löwdin's projections, Al1's p orbital along the axis of Vzz holds 0.64 electrons, and the two across it 0.82 each on average; Al2's p orbital along the axis of Vzz holds 0.64 electrons, and the two across it 0.85 each on average; Al3's p orbital along the axis of Vzz holds 0.86 electrons, and the two across it 0.77 each on average. These counts move charge from anions to cations, so they compare only between sites with like neighbours, and to about 0.03 electron. In our tests such counts followed large changes of a gradient, but not always those of about 10%.", "At Sc, Hf1, Hf2 and Hf3, a coarser mesh of k-points may change the gradient by up to a quarter, or by 0.04 × 10²¹ V/m² where it is small.", "Where the asymmetry is near 1, Vzz's sign and axis say little."]}, "run_times": {"this_property": ["r²SCAN single point with electric field gradients (12 atoms, 1,125 k-points): 20 s on 16 vCPUs (AMD EPYC).", "r²SCAN single point with electric field gradients (12 atoms, 450 k-points): 28 s on 4 vCPUs (AMD EPYC).", "r²SCAN single point (12 atoms, 450 k-points): 28 s on 4 vCPUs (AMD EPYC).", "Together these used 9.1 vCPU-minutes."]}}